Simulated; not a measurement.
{"formula": "SrCuNb2O6F", "space_group": "I-4m2", "property": "spin–orbit splittings at the band edges", "method": {"name": "r²SCAN with spin–orbit coupling", "program": "dft", "known_error": "In our tests on 11 semiconductors with no atom heavier than tellurium, r²SCAN's split-off energies were typically 5% under the measured ones (in Carrier and Wei, arXiv:cond-mat/0403409), while its gaps are usually too narrow, and its spin splittings have had only one test against measurement (Sakano et al., arXiv:1205.3005)."}, "notes": ["The bands, and so the gap, were made self-consistent with spin–orbit coupling, with no atom moved.", "Coordinates of k are in the reciprocal axes of the conventional cell.", "The remaining notes are on the crystal's structure and ground state.", "r²SCAN binds monovalent Cu in oxides too weakly against divalent Cu and the metal, by about 0.1 eV for each Cu atom in our test against measurement. So it makes Cu₂O unstable against CuO and Cu, though the real one is stable.", "r²SCAN puts Cu's and Ag's filled d levels too high, so such a compound's gap is typically 0.8 to 1.5 eV too narrow, and can close."], "structure": {"cell": {"a": 3.817, "c": 19.97}, "sites": [["Sr", "2a", 0, 0, 0], ["Cu", "2c", 0, 0.5, 0.25], ["Nb", "4e", 0, 0, 0.3779], ["O", "4e", 0, 0, 0.2879], ["O", "4f", 0, 0.5, 0.0934], ["O", "4f", 0, 0.5, 0.5965], ["F", "2b", 0, 0, 0.5]], "relaxed_in": "r²SCAN", "starting_structure": "a calculated one from the Materials Project"}, "values": {"r²SCAN_gap_without_the_coupling_eV": 0.2, "r²SCAN_gap_with_the_coupling_eV": 0.16, "valence_top_at": "near k = (0.11, 0.11, 0)", "conduction_bottom_at": "zone-boundary point k = (0, 0, 1)", "valence_spin_splitting_meV": 68, "conduction_spin_splitting_meV": 0, "conduction_spin_splitting_coefficient_α_eV_Å": "under 0.05"}, "ground_state": {"method": "r²SCAN", "program": "dft", "energy_above_hull_meV_per_atom": 60, "magnetic_order": "none"}, "notes_on_the_results": {"notes": ["Without the coupling, neither edge is a threefold level that lies clear of the other bands, so no split-off energy is given.", "Spins at the valence edge: the band's two branches lie 68 meV apart. The edge is a valley away from the k-points at which time reversal makes them meet, so it has no linear coefficient. Of such points the band comes nearest to the edge at Γ, 82 meV lower, near which its branches part by 2αk, with α of 0.28 eV Å across [0 0 1] and next to nothing along it.", "Spins at the conduction edge: the band's two branches lie within 1 meV of each other. Near the zone-boundary point k = (0, 0, 1) they have no splitting that is linear in k, or one with a coefficient under 0.05 eV Å."]}, "run_times": {"this_property": ["r²SCAN+SOC single point with band energies (11 atoms, 100 k-points, with a search for the band edges over many further k-points): 18 s on 16 vCPUs (AMD EPYC)."]}}